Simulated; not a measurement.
{"formula": "CaFeTeO6", "space_group": "P-31c", "property": "effective masses", "method": {"name": "r²SCAN+U without spin–orbit coupling or phonons, as the bare bands' conductivity masses, averaged over each edge's carriers at 300 K", "program": "The DFT code and BoltzTraP2 26.3.1"}, "notes": ["A carrier's mass is the harmonic mean over directions.", "The distance to the next band is the least at one k-point, among the states within 0.1 eV of the edge.", "The masses are averaged over magnetic domains.", "A density-of-states mass is that of one band with both spins which would hold as many carriers.", "The moments are held in their order, which a real crystal may have lost at 300 K. Another order, even of nearly the same energy, can halve or double a heavy mass.", "These masses can depend strongly on the U, and with the same U two codes differed by a quarter in one of our tests. Real carriers in such a crystal may hop as small polarons, which are left out.", "The remaining notes are on the crystal's structure and ground state.", "In our tests on oxides, the gap in r²SCAN with a U missed measured ones by 0.5 eV on average, and was about as often too wide as too narrow.", "r²SCAN+U can choose the wrong magnetic order, or give one to a crystal that really has none."], "caution": "Some of these results are doubtful; see the notes after them.", "values": {"electron_mass_mₑ": 2.6, "electron_masses_by_direction_mₑ": {"in the ab plane": 2.1, "along c": 5.2}, "electron_density_of_states_mass_mₑ": 1.5, "effective_density_of_conduction_states_at_300_K_per_cm3": 4.6e+19, "conduction_bottom_at": "M", "distance_to_the_next_conduction_band_of_its_spin_eV": 0.0, "distance_to_the_conduction_bottom_of_the_other_spin_eV": 1.26, "hole_mass_mₑ": 4.5, "hole_masses_by_direction_mₑ": {"in the ab plane": 3.6, "along c": 8.5}, "hole_density_of_states_mass_mₑ": 3.0, "effective_density_of_valence_states_at_300_K_per_cm3": 1.3e+20, "valence_top_at": "Γ", "distance_to_the_next_valence_band_of_its_spin_eV": 0.0, "distance_to_the_valence_top_of_the_other_spin_eV": 0.77}, "structure": {"cell": {"a": 5.108, "c": 10.097}, "sites": [["Ca", "2b", 0, 0, 0], ["Fe", "2c", "1/3", "2/3", 0.25], ["Te", "2d", "2/3", "1/3", 0.25], ["O", "12i", -0.0032, 0.3707, 0.1438]], "relaxed_in": "r²SCAN+U (U = 2.5 eV on Fe)", "starting_structure": "a calculated one from the Alexandria database"}, "ground_state": {"method": "r²SCAN+U", "program": "dft", "energy_above_hull_meV_per_atom": 34, "magnetic_order": "ferromagnetic", "kind_of_order_is_decided_in_this_method": false}, "notes_on_the_results": {"notes": ["The gap of these bands, 0.46 eV, is well under HSE06's, 1.62, but HSE06 can overstate the gaps of such compounds, so either may be the nearer.", "The real crystal may be a metal, without these band edges.", "The remaining notes are on the crystal's structure and ground state.", "The magnetic order is undecided, since the lowest states are too close to rank with confidence.", "The gap depends on the order: in r²SCAN+U and on the same k-points, another state, with opposed spins and no net moment, has a gap that is 0.14 eV wider.", "A distortion to a lower symmetry strains the crystal by up to 2.5% and shifts atoms by up to 0.07 Å, which is averaged out in the structure that is given."], "on_the_method": {"known_error": "We have no test on magnets or on bands as narrow as its holes', whose masses depend strongly on the functional and the U, and whose real carriers often hop as small polarons."}}, "run_times": {"this_property": ["r²SCAN+U single point with band energies, 5 runs (18 atoms, 192 k-points, spin-polarised): from 22 s (bands at 43 k-points) to 43 s (bands at 320 k-points) on 16 vCPUs (AMD EPYC), summing to 2.8 min.", "BoltzTraP2, band interpolation and Boltzmann transport (18 atoms, 4 bands, 358 irreducible k-points): 7 s on 4 vCPUs (AMD EPYC).", "Together these used 44 vCPU-minutes."]}}